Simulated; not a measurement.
{"formula": "Ag2ZnO4", "space_group": "I4_1/a", "property": "band gap under pressure", "method": {"name": "r²SCAN, from cells of slightly less and more volume with the shape and atoms relaxed, at 0 K", "program": "dft", "known_error": "In our tests of r²SCAN on nine mostly stiff crystals without moments, the gap's dE/d ln V was on average 1.0 eV from the measured one and its dE/dP 7 meV per GPa, though a soft crystal's error per GPa can be many times that."}, "notes": ["The remaining notes are on the crystal's structure and ground state.", "The gap of an oxide of Zn, Cd, In or tetravalent Sn in r²SCAN is often half the real one."], "caution": "Some of these results are doubtful; see the notes after them.", "values": {"gap_slope_with_pressure_meV_per_GPa": 7.4, "gap_slope_with_log_volume_eV": -0.79, "least_direct_gap_slope_with_log_volume_eV": -1.72, "hydrostatic_bulk_modulus_GPa": 108}, "structure": {"origin_choice": 2, "cell": {"a": 5.584, "c": 10.382}, "sites": [["Ag", "8c", 0, 0, 0], ["Zn", "4b", 0, 0.25, 0.625], ["O", "16f", 0.1885, 0.0622, 0.8381]], "relaxed_in": "r²SCAN", "starting_structure": "a guess, made by putting other elements into a structure that a learned potential had relaxed, and scaling its cell"}, "ground_state": {"method": "r²SCAN", "program": "dft", "energy_above_hull_meV_per_atom": 115, "band_gap_eV": 1.05, "magnetic_order": "none"}, "notes_on_the_results": {"notes": ["With 2% less and more volume (steps of 0.02 in ln V), and the shape and atoms relaxed, the pressure changes by +2.27 and −2.04 GPa, which is a bulk modulus of 108 GPa. Each 1% of volume changes a by 0.27% and c by 0.46%.", "The r²SCAN gap changes by +17 meV when squeezed and by −15 meV when stretched, so dE/d ln V is −0.79 eV and dE/dP is 7.4 meV per GPa.", "The least direct gap changes by +35 meV when squeezed and by −33 meV when stretched, so its dE/d ln V is −1.72 eV and its dE/dP is 16.0 meV per GPa.", "Its elastic constants didn't settle whether the structure is mechanically stable, and these results are for it with its symmetry kept.", "A slope of under 1 eV in the volume is within the method's error, so even its sign is unsure."]}, "run_times": {"this_property": ["r²SCAN relaxation in a fixed cell, 5 runs (14 atoms, 245 k-points): from 6 s (1 step) to 9 s (4 steps) on 16 vCPUs (AMD EPYC), summing to 40 s.", "r²SCAN single point with band energies, 3 runs (14 atoms, 4×4×4 k-mesh): from 7 s (bands at 28 k-points) to 9 s (bands at 48 k-points) on 4 vCPUs (AMD EPYC), summing to 25 s.", "Together these used 12 vCPU-minutes."]}}